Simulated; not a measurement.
{"formula": "ErH3", "space_group": "P-3c1", "property": "Seebeck coefficient against doping and temperature", "of": {"carriers": "electrons"}, "method": {"name": "Boltzmann equation at a constant relaxation time, on HSE06's bands without spin–orbit coupling, as our own script fitted them to its levels and r²SCAN's", "program": "Our DFT code and BoltzTraP2 26.3.1", "known_error": "In our tests on five undoped semimetals at 300 K, it had the wrong sign in two, and missed the measured coefficients by 8 to 79 μV/K, while it gave another, Fe₂VAl, a false gap of about 1 eV. In later tests with our DFT code on ScAs and WSi₂, whose bands overlap by over 1 eV, it had the right signs, and missed their small coefficients by up to 7 μV/K. In our tests on 16 doped crystals with gaps under 1 eV in r²SCAN, it missed 66 measured coefficients by 20 μV/K in the median, and nine in ten by under 70. Those tests were with spin–orbit coupling."}, "notes": ["BoltzTraP2 interpolated the bands from 76 k-points that symmetry leaves distinct, and misses further points near the edges by about 2 meV.", "The undoped values hang on the gap, and the coefficient above all on the assumption that electrons and holes have the same relaxation time.", "Each mass is that of one parabolic band with as many electrons and the same conductivity or Seebeck coefficient. Those are of the electrons alone, and count the undoped crystal's own among them.", "The values without an axis are for grains of all orientations side by side.", "While one sign of carrier conducts, the coefficient depends on how the relaxation time changes with energy, and not on its length. The second set of values has scattering in proportion to the density of states, which in doped crystals missed measurements by more, nearly always falling short, and sometimes had the wrong sign.", "The highest power factor is sought among the dopings of 10¹⁷ to 10²¹ per cm³ that give the coefficient the carriers' own sign, and leave the Fermi level within 0.5 eV of the gap.", "Doping only moves the Fermi level in the static crystal's bands, which is crude at 10²¹ per cm³. Phonon drag and polarons are left out, and whether the crystal can be so doped or so heated isn't calculated.", "The remaining notes are on the crystal's structure and ground state.", "Er is calculated as trivalent, with its 4f electrons held in the core, so their moment and levels are left out. Its PAW file is pslibrary's, regenerated with an added f projector that was set by agreement with VASP."], "caution": "Some of these results are doubtful; see the notes after them.", "structure": {"cell": {"a": 6.219, "c": 6.497}, "sites": [["Er", "6f", 0.3375, 0, 0.25], ["H", "2a", 0, 0, 0.25], ["H", "4d", "1/3", "2/3", 0.1876], ["H", "12g", 0.0321, 0.3529, 0.9095]], "relaxed_in": "r²SCAN", "starting_structure": "a calculated one from the Materials Project"}, "values": {"net_doping_per_cm3": [1e+18, 1e+19, 1e+20, 1e+21], "seebeck_coefficient_microvolt_per_K": {"300 K": [-282, -185, -56, null], "600 K": [-14, -190, -104, null], "900 K": [8, -83, -138, null]}, "seebeck_coefficient_with_scattering_by_density_of_states_microvolt_per_K": {"300 K": [-222, -146, -36, null], "600 K": [31, -131, -72, null], "900 K": [42, -28, -97, null]}, "seebeck_coefficient_by_axis_microvolt_per_K": {"a": {"300 K": [-289, -186, -56, null], "600 K": [-27, -195, -104, null], "900 K": [-2, -93, -139, null]}, "c": {"300 K": [-268, -184, -56, null], "600 K": [11, -179, -104, null], "900 K": [30, -64, -138, null]}}, "conductivity_over_relaxation_time_1e18_per_ohm_m_s": {"300 K": [0.084, 0.7, 6.7, null], "600 K": [0.53, 0.84, 6.6, null], "900 K": [1.5, 1.6, 6.6, null]}, "conductivity_over_relaxation_time_by_axis_1e18_per_ohm_m_s": {"a": {"300 K": [0.086, 0.73, 7.0, null], "600 K": [0.53, 0.87, 6.9, null], "900 K": [1.5, 1.6, 6.9, null]}, "c": {"300 K": [0.08, 0.65, 6.2, null], "600 K": [0.53, 0.79, 6.1, null], "900 K": [1.5, 1.5, 6.1, null]}}, "undoped_seebeck_coefficient_microvolt_per_K": {"300 K": 33, "600 K": 23, "900 K": 20}, "undoped_seebeck_coefficient_with_scattering_by_density_of_states_microvolt_per_K": {"300 K": 86, "600 K": 59, "900 K": 50}, "undoped_seebeck_coefficient_by_axis_microvolt_per_K": {"a": {"300 K": 15, "600 K": 10, "900 K": 9}, "c": {"300 K": 67, "600 K": 47, "900 K": 41}}, "undoped_conductivity_over_relaxation_time_1e18_per_ohm_m_s": {"300 K": 0.049, "600 K": 0.53, "900 K": 1.5}, "undoped_conductivity_over_relaxation_time_by_axis_1e18_per_ohm_m_s": {"a": {"300 K": 0.048, "600 K": 0.53, "900 K": 1.5}, "c": {"300 K": 0.05, "600 K": 0.54, "900 K": 1.5}}, "undoped_carriers_of_each_sign_per_cm3": {"300 K": 3.1e+17, "600 K": 3.5e+18, "900 K": 1e+19}, "fermi_level_above_the_conduction_band_bottom_eV": {"300 K": [-0.05, 0.02, 0.19, null], "600 K": [-0.08, -0.02, 0.18, null], "900 K": [-0.08, -0.05, 0.16, null]}, "conductivity_mass_in_electron_masses": {"300 K": [0.4, 0.4, 0.42, null], "600 K": [0.41, 0.41, 0.42, null], "900 K": [0.42, 0.42, 0.43, null]}, "seebeck_mass_in_electron_masses": {"300 K": [0.4, 0.39, 0.41, null], "600 K": [0.4, 0.4, 0.41, null], "900 K": [0.4, 0.41, 0.41, null]}, "highest_power_factor_over_relaxation_time_1e10_W_per_m_K2_s": {"300 K": 2.6, "600 K": 7.3, "900 K": 13}, "doping_at_that_power_factor_per_cm3": {"300 K": 2e+19, "600 K": 7e+19, "900 K": 1e+20}, "seebeck_coefficient_at_that_power_factor_microvolt_per_K": {"300 K": -127, "600 K": -124, "900 K": -117}, "gap_of_these_bands_eV": 0.15}, "ground_state": {"method": "r²SCAN", "program": "our DFT code", "energy_above_hull_meV_per_atom": 0, "magnetic_order_without_4f_moments": "none"}, "notes_on_the_results": {"notes": ["The bands are r²SCAN's, corrected by a fit to HSE06's own levels at 79 k-points. Near the edges the fit misses a point that is left out of it by about 6 meV, on average.", "The bands have a gap of 0.15 eV, against next to no gap or overlap in r²SCAN. The 4f electrons of Er are held in the core. That leaves out their moments, which would scatter the carriers, and their levels, which may lie in the gap and trap them.", "Within 0.3 eV of their bottom, the conduction bands have minima at Γ (one valley).", "These bands leave out spin–orbit coupling, which our DFT code can't give with the PAW files that we made to hold 4f in the core. It would change the coefficient wherever it splits or moves a band's edge. In VASP's r²SCAN, the bands have next to no gap or overlap with it, and a gap or overlap of under 0.05 eV without.", "If the real crystal has a gap, even HSE06 may leave it too narrow or closed, since the structure was relaxed without one, which can move the bonds that set it.", "The undoped crystal's own electrons and holes change the coefficient by 10 μV/K or more up to 10¹⁸ per cm³ at 300 K, up to 10¹⁹ at 600 K and up to 10¹⁹ at 900 K, and the second set's often at heavier doping and lower temperature too. Those values, of which some even have their sign reversed, hang on the gap, and on giving electrons and holes the same relaxation time.", "A null Seebeck coefficient at one doping is where the Fermi level would lie over 0.5 eV beyond the gap, which wasn't calculated.", "The remaining notes are on the crystal's structure and ground state.", "The ground state's bands, in r²SCAN, touch or overlap only slightly, and that functional can close a real gap."]}, "run_times": {"this_property": ["Our DFT code, r²SCAN single point with band energies, 3 runs (24 atoms, 5×5×5 k-mesh): from 6 s (bands at 27 k-points) to 13 s (bands at 51 k-points) on 16 vCPUs, summing to 27 s.", "Our DFT code, r²SCAN single point with band energies, 2 runs (24 atoms, 5×5×5 k-mesh): 17 s (bands at 15 k-points) and 19 s (bands at 12 k-points) on 4 vCPUs (Intel Xeon).", "Gaussian-process model of a hybrid's correction to the bands, 4 runs: 1 to 2 s each on 4 vCPUs (AMD EPYC), summing to 6 s.", "Our DFT code, HSE06 single point with band energies, 3 runs (24 atoms, 48 k-points, light settings): from 8.4 min (bands at 19 k-points) to 11 min (bands at 28 k-points) on 16 vCPUs (Intel Xeon), summing to 31 min.", "BoltzTraP2, band interpolation and Boltzmann transport (24 atoms, 3 bands, 76 irreducible k-points): 3 s on 4 vCPUs (AMD EPYC).", "BoltzTraP2, band interpolation and search for valleys (24 atoms, 3 bands, 76 irreducible k-points): 3 s on 4 vCPUs (AMD EPYC).", "Together these used 8.4 vCPU-hours."]}}